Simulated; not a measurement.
{"formula": "CsK2Ag3P2", "space_group": "R-3m", "property": "effective masses", "method": {"name": "r²SCAN+rVV10 without spin–orbit coupling or phonons, as the bare bands' conductivity masses, averaged over each edge's carriers at 300 K", "program": "The DFT code and BoltzTraP2 26.3.1", "known_error": "In our tests against HSE06 with spin–orbit coupling, r²SCAN's mean masses were 8% off for the electrons of 12 semiconductors and 13% off for the holes of nine, which were mostly too light."}, "notes": ["A carrier's mass is the harmonic mean over directions.", "The distance to the next band is the least at one k-point, among the states within 0.1 eV of the edge.", "Spin–orbit coupling splits a degenerate valence top, and can make the holes' density-of-states mass lighter.", "Coordinates of k are in the reciprocal axes of the conventional cell.", "The remaining notes are on the crystal's structure and ground state.", "The gap in r²SCAN+rVV10 is typically 20 to 30% too narrow, by our tests."], "values": {"electron_mass_mₑ": 0.3, "electron_masses_by_direction_mₑ": {"in the ab plane": 0.25, "along c": 0.5}, "electron_density_of_states_mass_mₑ": 0.3, "effective_density_of_conduction_states_at_300_K_per_cm3": 4.1e+18, "conduction_bottom_at": "zone-boundary point k = (0, 0, 1.5)", "distance_to_the_next_conduction_band_eV": 0.74, "hole_mass_mₑ": 0.59, "hole_masses_by_direction_mₑ": {"in the ab plane": 0.47, "along c": 1.1}, "hole_density_of_states_mass_mₑ": 1.1, "effective_density_of_valence_states_at_300_K_per_cm3": 3e+19, "valence_top_at": "zone-boundary point k = (0, 0, 1.5)", "distance_to_the_next_valence_band_eV": 0.0}, "structure": {"cell": {"a": 5.948, "c": 21.074}, "sites": [["Cs", "3a", 0, 0, 0], ["K", "6c", 0, 0, 0.4072], ["Ag", "9d", 0.5, 0, 0.5], ["P", "6c", 0, 0, 0.2497]], "relaxed_in": "r²SCAN+rVV10", "starting_structure": "a calculated one, made by putting other elements into a structure from the Materials Project or the Crystallography Open Database and relaxing it with the learned potential PET-OMat"}, "ground_state": {"method": "r²SCAN+rVV10", "program": "dft", "energy_above_hull_meV_per_atom": 0, "magnetic_order": "none"}, "notes_on_the_results": {"notes": ["Two bands meet at the valence top, to within 5 meV."]}, "run_times": {"this_property": ["r²SCAN+rVV10 single point with band energies (8 atoms, 50 k-points, bands at 32 k-points): 9 s on 4 vCPUs (AMD EPYC).", "r²SCAN+rVV10 single point with band energies, 5 runs (8 atoms, 50 k-points): from 5 s (bands at 131 k-points) to 10 s (bands at 320 k-points) on 16 vCPUs, summing to 38 s.", "BoltzTraP2, band interpolation and Boltzmann transport (8 atoms, 3 bands, 510 irreducible k-points): 12 s on 4 vCPUs (Intel Xeon).", "Together these used 12 vCPU-minutes."]}}